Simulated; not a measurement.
{"formula": "Mn2Ru3Ga", "space_group": "Cmmm", "property": "altermagnetism and spin splitting", "method": {"name": "r²SCAN", "program": "dft", "known_error": "Its classing of a given order agreed with a second analysis for all 137 antiferromagnets in our tests, so it is as sure as the calculated order and structure."}, "notes": ["In the calculated order, spins are opposed in all of the Mn–Mn pairs at 2.95 Å and in none at 3.02 Å. The real crystal's pattern can be another.", "The remaining notes are on the crystal's structure and ground state.", "r²SCAN can give a metal moments that are too large, or that the real one lacks, and can choose the wrong order.", "r²SCAN's large moments on Mn made several metals' volumes over 5% too large in our tests."], "structure": {"cell": {"a": 4.21, "b": 12.629, "c": 3.019}, "sites": [["Mn", "4i", 0, 0.3319, 0], ["Ru", "2c", 0.5, 0, 0.5], ["Ru", "4j", 0, 0.1673, 0.5], ["Ga", "2a", 0, 0, 0]], "relaxed_in": "r²SCAN", "starting_structure": "a calculated one from the Alexandria database"}, "values": {"is_altermagnet": false, "largest_spin_moment_within_a_sphere_μB": 3.36}, "ground_state": {"method": "r²SCAN", "program": "dft", "energy_above_hull_meV_per_atom": 31, "magnetic_order": "antiferromagnetic"}, "notes_on_the_results": {"notes": ["It isn't an altermagnet, since a translation takes one spin's atoms to the other's, which makes the two spins' bands the same at every k-point. None of the orders that were searched is one."]}}